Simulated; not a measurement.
{"formula": "MgCd4Se5", "space_group": "I-4", "property": "point defect", "of": {"defect": "Cd vacancy"}, "method": {"name": "r²SCAN+rVV10 supercell at one k-point, searched from several starting structures in PBEsol, corrected for its size, and set against HSE06's band edges", "program": "VASP 6.6.1, with our DFT code for the band edges and the permittivity, and pydefect 0.10.1 for the correction", "known_error": "This sort of defect wasn't checked systematically, but donors' levels deeper than 0.1 eV were 0.4 eV from measured ones on average, and anion vacancies' 0.6 eV, and localised holes were up to 0.8 eV too deep; formation energies were 0.5 eV off for Schottky and Frenkel pairs, nearly all in halides, and a like calculation of neutral oxygen vacancies was 0.8 eV off."}, "notes": ["Charges from +4 to −2 were calculated, in a supercell of 50 atoms whose images lie 9.6 Å apart. There, at one mean-value k-point, away from Γ, VASP relaxed 48 defect structures with PBEsol, and then, with r²SCAN+rVV10, the best at each charge that the defect held. A relaxation stops, often at its first step in the second functional, once it is predicted to gain under 4 meV more in the first or 8 meV in the second, and that gain is counted. One that runs out of steps may have up to 50 meV left. The size correction (after Kumagai and Oba) uses a static permittivity of 9.0.", "At a charge of 0 or above, the vacancy's holes can bond the anions around it in many ways. So further starting structures brought those anions together, or moved one towards the empty site. The most promising new structures, if any, were also relaxed in r²SCAN+rVV10, and count where it finds them clearly lower. A still lower one isn't ruled out.", "The remaining notes are on the crystal's structure and ground state.", "The gap in r²SCAN+rVV10 is typically 20 to 30% too narrow, by our tests."], "caution": "Some of these results are doubtful; see the notes after them.", "values": {"host_band_gap_eV": 1.94, "stable_charges": [2, -1, -2], "transition_levels": [{"charges": "+2/-1", "above_valence_band_eV": null, "below_conduction_band_eV": null}, {"charges": "-1/-2", "above_valence_band_eV": 1.1, "below_conduction_band_eV": 0.84, "kind": "hole localised at the defect"}], "formation_energy_with_fermi_level_at_valence_band_top_eV": {"+3": 1.51, "+2": 1.32, "0": 2.49, "-1": 2.9, "-2": 4.0}, "formation_energy_with_fermi_level_in_mid_gap_eV": 1.93, "growth_for_these_energies": {"favours_the_defect": "most", "chemical_potentials_from_elements_at_0_K_eV": {"Cd": -1.39}, "in_equilibrium_with": ["the phases into which the crystal would decompose, in its place", "solid CdSe from the Materials Project", "solid MgSe from the Materials Project", "solid MgSe₂ from the Materials Project"]}, "opposite_growth": {"chemical_potentials_from_elements_at_0_K_eV": {"Cd": 0.0}, "in_equilibrium_with": ["the phases into which the crystal would decompose, in its place", "elemental Cd"], "adds_to_formation_energy_eV": 1.39}, "unpaired_electrons": {"+2": 0, "-1": 1, "-2": 0}, "capture_of_a_carrier": {"charge_before": -1, "captures": "electron", "zero_phonon_line_eV": 0.84, "relaxation_energy_eV": 0.49, "mean_phonon_energy_meV": 18, "huang_rhys_factor": 27.3, "classical_barrier_to_nonradiative_capture_eV": 0.06, "emission_peak_if_radiative_eV": null, "emission_width_at_300_K_eV": null}}, "structure": {"cell": {"a": 9.589, "c": 6.065}, "sites": [["Mg", "2a", 0, 0, 0], ["Cd", "8g", 0.1003, 0.2984, 0.5008], ["Se", "2c", 0, 0.5, 0.25], ["Se", "8g", 0.0973, 0.8044, 0.757]], "relaxed_in": "r²SCAN+rVV10", "starting_structure": "a calculated one, made by putting other elements into a structure from the Materials Project or the Crystallography Open Database and relaxing it with the learned potential PET-OMat"}, "ground_state": {"method": "r²SCAN+rVV10", "program": "our DFT code", "energy_above_hull_meV_per_atom": 6, "magnetic_order": "none"}, "notes_on_the_results": {"notes": ["Aligned by the mean electrostatic potential, HSE06's valence-band top lies 0.28 eV below r²SCAN+rVV10's, and its conduction-band bottom 0.21 eV above r²SCAN+rVV10's, whose gap is 1.44 eV with the supercell's settings. Unless it is said below, a deep level stays put while those edges move, so its depth changes by that edge's shift.", "The level (+2/−1) isn't settled, since if the localised hole comes out too deep, it comes out too near the valence band. The crossing (+2/−2) doesn't depend on that, and lies 0.67 eV above the valence-band top. At the level (−1/−2) the hole is localised on a single Se (one with 2 Cd and 1 Mg neighbours). Its energy is taken from the orbital that it empties, in the distorted cell with that orbital filled, since r²SCAN would spread it out, and moves with the valence-band top from r²SCAN to HSE06.", "At a charge of −2, its 4 nearest Se (at first 2.64 Å away) move about 0.25 Å inwards. At a charge of +2, one Se atom nearby moves 3.3 Å, into the empty site, and then has 3 Se at 2.55 to 2.61 Å. At a charge of −1 the defect has the localised hole. 72% of its orbital is on one Se. The Se's bond to Mg, of 2.52 Å, lengthens by 0.08 Å, and its 2 bonds to Cd, of 2.59 Å, lengthen by 0.10 Å. The Se moves 0.47 Å relative to those neighbours.", "At a charge of 0 it or the atoms near it can rearrange, but the best such structure that was found misses being stable by 0.12 eV where it comes nearest: one Se atom nearby moves 1.0 Å towards the site, and then has 1 Se at 2.41 Å and 2 Cd at 2.70 Å, while one other Se atom moves 0.9 Å towards the site.", "These energies put the crystal 6 meV per atom above its competing phases of other formulas, which is within the functional's error, so it is taken as level with them, which narrows the chemical potentials' range or fixes them.", "At a charge of −1 the defect can capture an electron from the conduction-band bottom, which frees 0.84 eV. The atoms then move, by 6.5 amu^½ Å in mass-weighted distance, and give 0.49 eV to phonons, so the emission peaks at 0.35 eV. Of that relaxation, 0.10 eV is the correction for the cell's size, mostly for the ions' polarisation beyond it. The motion and its forces are only those within the cell. By the forces that set off that motion, the phonons' mean energy is 18 meV, and so the Huang–Rhys factor is 27. That makes the band 0.22 eV wide at half its height in the cold, and 0.38 eV at 300 K. The two states' parabolas cross 0.06 eV up, which is the classical barrier to capture without light. Any error in HSE06's gap passes into these energies. Stiff modes rule the phonons' mean energy, so the Huang–Rhys factor is a lower bound. By these energies so much of what the capture frees goes to phonons that it would hardly give light, so its peak and width are only for information. In our tests in GaN, this method's emission peaks were 0.15 to 0.9 eV too low.", "These numbers aren't settled, and are only for information. Counted from the valence-band top, the runs put the level (+2/−1) at 0.53 eV.", "At a charge of +2 it has in effect become Se on Cd's site beside a vacancy of Se. No barrier to that change was calculated, so a plain vacancy may persist, with other levels. Only the nearest neighbours are listed, so longer bonds may be left out."]}, "run_times": {"this_property": ["Our DFT code, r²SCAN single point, 2 runs (10 atoms): 7 s (32 k-points) and 14 s (160 k-points) on 4 vCPUs (AMD EPYC).", "Our DFT code, r²SCAN single point with band energies, 2 runs (10 atoms, 32 k-points): 7 s (bands at 3 k-points) and 23 s (bands at 45 k-points) on 4 vCPUs (AMD EPYC).", "Our DFT code, HSE06 single point (10 atoms, 45 k-points): 44 s on 16 vCPUs (Intel Xeon).", "Our DFT code, r²SCAN single point with band energies (10 atoms, 81 k-points, bands at 4 k-points): 11 s on 4 vCPUs (AMD EPYC).", "Our DFT code, r²SCAN DFPT Γ-point phonons, permittivity and Born charges with their ground state (10 atoms, 48 k-points, 192-point k-mesh for the density and further k-points of its own for the field's response): 6.6 min on 4 vCPUs (Intel Xeon Platinum 8488C).", "pydefect, finite-size charge corrections, 51 runs: 2 to 3 s each on 4 vCPUs, summing to 1.9 min.", "Its runs, timed or not, include those on the perfect crystal, and any on an element, but not those behind its hull of competing phases."]}}